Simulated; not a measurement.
{"formula": "SrPuO3", "space_group": "Pnma", "property": "orbital make-up of the electronic states", "method": {"name": "r²SCAN+U (U = 1 eV on Pu), with Löwdin's projections of the states", "program": "dft", "known_error": "We haven't tested it with a U on an f shell, and without a U another choice of orbitals often changes a share by 10 to 60% of itself, and typically moves a centre by 0.1 eV, or by 0.3 for an early metal's d and 0.7 for a metal's p."}, "notes": ["The DFT code projects the states on free atoms' orbitals, made orthogonal by Löwdin's method, and our own script averages over energy, so counts and shares are approximate.", "A shell's centre is the mean energy of the middle 80% of its filled states, over all its element's atoms, and its marks are the means around their 10% and 90% points. Its count includes its share of the bonds, so a formally empty shell has one too.", "What a shell has below the lowest energy that is counted, as in the 2s bands of N, O and F, is left out, so its count can be short.", "Energies are from the valence-band top, and states are counted down to −12 eV. A shell may have gaps between its marks, so its centre is a mean and needn't be a level. Weight in a distant band can pull a mark far out, and the centre too.", "The U lowers the filled states of the shell that it acts on and raises the empty ones, so these figures depend on its size.", "In reality the 5f states of Pu are much changed by spin–orbit coupling and by correlation, which are left out, so their figures are only a rough guide.", "The shares of the highest filled and the lowest empty state are means over any states that are degenerate with them. Those within 0.3 eV can differ, since a flatter band nearby can outweigh that state.", "The rest of the states lies in shells that aren't named, such as most elements' outer s, or in no orbital, as between the atoms. Most metals' empty p shells aren't projected on, so their neighbours' counts and shares take in part of that weight.", "The empty d shell of Sr is projected on for the shares, and not for the counts.", "The d shells of Sr and Pu are wide enough to take in part of the neighbours' states, so their weight in the filled states can be too high.", "The remaining notes are on the crystal's structure and ground state.", "r²SCAN+U can choose the wrong magnetic order, or give one to a crystal that really has none."], "caution": "The crystal's structure or ground state is in some doubt; see the notes after the results.", "values": {"filled_shells": {"Pu 6d": {"electrons_per_atom": 1.5, "centre_eV": -3.76, "lower_mark_eV": -4.5, "upper_mark_eV": -2.5}, "Pu 5f": {"electrons_per_atom": 4.8, "centre_eV": -1.55, "lower_mark_eV": -3.4, "upper_mark_eV": -0.4}, "O 2p": {"electrons_per_atom": 4.9, "centre_eV": -2.97, "lower_mark_eV": -4.2, "upper_mark_eV": -1.7}}, "shares_within_0.3_eV_of_the_valence_band_top_percent": {"Pu 5f": 70, "O 2p": 26, "Sr 4d": 1, "Pu 6d": 1, "the rest": 3}, "shares_within_0.3_eV_of_the_conduction_band_bottom_percent": {"Pu 5f": 91, "O 2p": 5, "Sr 4d": 1, "Pu 6d": 1, "the rest": 2}, "shares_of_the_highest_filled_state_percent": {"Pu 5f": 75, "O 2p": 23, "the rest": 2}, "shares_of_the_lowest_empty_state_percent": {"Pu 5f": 96, "Sr 4d": 2, "O 2p": 1, "the rest": 1}, "other_spins_edge_below_the_valence_band_top_eV": 1.56, "other_spins_edge_above_the_conduction_band_bottom_eV": 1.2, "top_and_bottom_have_opposite_spins": false}, "structure": {"cell": {"a": 6.164, "b": 8.56, "c": 5.965}, "sites": [["Sr", "4c", 0.048, 0.25, 0.4864], ["Pu", "4a", 0, 0, 0], ["O", "4c", 0.4521, 0.25, 0.6044], ["O", "8d", 0.2043, 0.5574, 0.7022]], "relaxed_in": "r²SCAN+U (U = 1 eV on Pu)", "starting_structure": "a calculated one from the Open Quantum Materials Database"}, "ground_state": {"method": "r²SCAN+U", "program": "dft", "energy_above_hull_meV_per_atom": 26, "magnetic_order": "ferromagnetic"}, "notes_on_the_results": {"notes": ["The remaining notes are on the crystal's structure and ground state.", "The ground state's moments on plutonium are the spins alone, without the orbital moments that spin–orbit coupling brings. The real moments on plutonium, and their order, may be quite different, or they may vanish.", "The electrons with a U may settle in several states, and this is the lowest that a search found in this cell."]}, "run_times": {"this_property": ["r²SCAN+U single point with density of states, 2 runs (20 atoms, 60 k-points, 630-point k-mesh for the density of states, spin-polarised): 2.0 to 2.3 min each on 16 vCPUs (Intel Xeon).", "Of these, the runs added for the analysis of the shells (methods run: r²SCAN+U) used 32 vCPU-minutes.", "Of these, the runs added for the analysis of the band edges (methods run: r²SCAN+U) used 37 vCPU-minutes.", "A calculation may also rest on runs that weren't added for it."]}}